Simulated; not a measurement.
{"formula": "Cs2CuNi3F12", "space_group": "R-3m", "property": "Bader charges", "method": {"name": "r²SCAN+U (U = 3 eV on Cu and 2.4 eV on Ni), with Bader's analysis of the density", "program": "our DFT code", "known_error": "In our tests on over 100 crystals, our DFT code's and VASP's mean charges of an element differed by 0.01 e in the median, and by about 0.3 e at most, in perchlorates, where our DFT code's match a calculation with all the electrons."}, "notes": ["A Bader charge is not an oxidation state: in a salt it's usually smaller, and in an alloy it also counts how the atoms share the space.", "Our own script averages the atoms' charges, and gives any maximum of the density on a bond between two like atoms of a non-metal or metalloid to those atoms.", "Electrons between the atoms, as in an electride, count as an atom's unless the density has a maximum there.", "The remaining notes are on the crystal's structure and ground state.", "r²SCAN+U can choose the wrong magnetic order, or give one to a crystal that really has none."], "caution": "The crystal's structure or ground state is in some doubt; see the notes after the results.", "structure": {"cell": {"a": 7.138, "c": 17.896}, "sites": [["Cs", "6c", 0, 0, 0.3748], ["Cu", "3a", 0, 0, 0], ["Ni", "9d", 0.5, 0, 0.5], ["F", "18h", 0.1267, 0.8733, 0.9406], ["F", "18h", 0.1286, 0.8714, 0.1903]], "relaxed_in": "r²SCAN+U (U = 3 eV on Cu and 2.4 eV on Ni)", "starting_structure": "a calculated one from the Alexandria database"}, "values": {"mean_charges_e": {"Cs": 0.95, "Cu": 1.75, "Ni": 1.61, "F": -0.71}, "mean_basin_volumes_Å3": {"Cs": 35.9, "Cu": 7.0, "Ni": 7.9, "F": 13.4}}, "ground_state": {"method": "r²SCAN+U", "program": "our DFT code", "energy_above_hull_meV_per_atom": 0, "magnetic_order": "ferrimagnetic"}, "notes_on_the_results": {"notes": ["The remaining notes are on the crystal's structure and ground state.", "The crystal comes out as a metal with its U, which suits insulators: a U favours moments, and an order of charges or orbitals that would open a gap can be missed."]}, "run_times": {"this_property": ["Our DFT code, r²SCAN+U single point with Bader charges (18 atoms, 196 k-points, spin-polarised): 19 s on 16 vCPUs (AMD EPYC)."]}}